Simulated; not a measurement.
{"formula": "RhS2O6F2", "space_group": "P-1", "property": "lattice thermal conductivity", "of": {"temperature_K": 600}, "method": {"name": "the phonons' Boltzmann equation with three-phonon, four-phonon and isotope scattering but none by spins, and wave-like tunnelling between branches, on forces from r²SCAN+rVV10", "program": "The DFT code, phono3py 4.13 and FourPhonon 1.3, with our own scripts for the force constants", "known_error": "In our tests near 300 K, some in PBEsol, crystals that were too anharmonic for this method or had imaginary modes came out at 0.3 to 4 times the measured value."}, "notes": ["The crystal is taken as perfectly ordered, and any mixing of its elements on one kind of site, as in a solid solution, would usually lower the conductivity, and greatly if their masses differ widely.", "The forces are those of the antiferromagnetic state that was calculated, at 0 K. Heat that the spins carry is left out, and so is their scattering of phonons. That scattering would lower the lattice's part, above all where the spins are disordered. In our test at 300 K, MnF₂, MnO and MnTe, and NiO and Fe₂O₃ with a U, came out at 0.7 to 1.4 times their measured conductivities, but Cr₂O₃ at 3.4 times.", "An element's sites are numbered in the order in which the structure lists them.", "Wavevectors q are in the reciprocal axes of the conventional cell.", "The remaining notes are on the crystal's structure and ground state.", "Without a U, the gap in r²SCAN+rVV10 of a compound with moments on an open d shell can be several times too narrow.", "r²SCAN+rVV10 can choose the wrong magnetic order, or give one to a crystal that really has none."], "caution": "Some of these results are doubtful; see the notes after them.", "structure": {"cell": {"a": 4.813, "b": 4.977, "c": 6.914, "alpha": 92.56, "beta": 90.91, "gamma": 118.11}, "sites": [["Rh", "1a", 0, 0, 0], ["S", "2i", 0.3414, 0.6764, 0.7635], ["O", "2i", 0.0557, 0.6893, 0.8179], ["O", "2i", 0.34, 0.3943, 0.7989], ["O", "2i", 0.3688, 0.0438, 0.1801], ["F", "2i", 0.3284, 0.6851, 0.5387]], "relaxed_in": "r²SCAN+rVV10", "starting_structure": "a calculated one from the Alexandria database"}, "values": {"conductivity_W_per_m_K": null}, "ground_state": {"method": "r²SCAN+rVV10", "program": "dft", "energy_above_hull_meV_per_atom": 46, "magnetic_order": "antiferromagnetic", "kind_of_order_is_decided_in_this_method": false}, "notes_on_the_results": {"notes": ["The conductivity isn't settled, since the calculation gives its phonons a mean width of 26.5% of their frequencies, counting none as over 100%, which is too wide for the method, whose limit is 8%. That width may be the method's error, since the crystal has stiff bonds, with phonons up to 1342 cm⁻¹, and where such bonds swing, as in a molecular ion, this method can overstate four-phonon scattering. Without four-phonon scattering, whose calculated rates are unsure once they are so high, the mean width would be 5.5%. The fitted force constants give no imaginary phonon.", "Much of the heat would pass by tunnelling between modes, which this method overestimates in a crystal of weakly bound layers, chains or molecules. The solution itself came to 1.05 W/(m K), as a mean over directions. That and the figures below may be far off, and count as no values. In our tests, crystals that were too anharmonic mostly came out at 0.4 to 0.9 times their measured conductivities, but CuI at 4 times. The force constants were fitted to the forces in 70 randomly displaced supercells, with Born charges found by perturbation theory with PBEsol+U, on the crystal as relaxed in that, with a U of 3.5 eV on Rh.", "By direction, the solution came to 1.38 W/(m K) along a, 1.13 along b and 0.79 along c, and its principal values are 0.78, 0.96 and 1.40. The lowest lies 9° from c. The lowest isn't settled, since much of it is tunnelling between modes, which this method overestimates across weakly bound layers or chains.", "The heat capacity is 2.68 MJ/(m³ K). In displacements as large as classical thermal motion's, the cubic forces are 20% of the harmonic ones. The strongest bonds set that figure, which says little of a loosely held atom. Over all the modes, most of which carry little heat, the phonons' widths are on average 26.5% of their frequencies, and would be 5.5% without four-phonon scattering. Four-phonon collisions make 54% of the scattering of those that carry the heat.", "Half of the heat is carried by phonons below 59 cm⁻¹, and nine tenths below 595, in a spectrum that reaches 1342 and whose widest gap runs from 842 to 1035. Half is carried by free paths of over 0.67 nm, in modes that hold 1.8% of the heat capacity. Half is carried by phonons that are faster than 2.4 km/s, and half by those that live longer than 0.33 ps. These medians follow whichever modes still carry the heat, so more scattering can raise them.", "By frequency, in steps of 200 cm⁻¹ from zero, the shares of the heat are 64, 23, 3, 2, 1 and 3%, with 3% above 1200. By branch, counted from the lowest at each wavevector, the first 6 carry 14, 21, 18, 1, 1 and 1%, and the other 27 together 44%.", "These are the 8 modes with the largest shares of the heat on this mesh of 847 wavevectors, each with its number of equivalent wavevectors, its frequency, speed and lifetime, and their joint share: branch 3 at q = (1/11, −1/11, 0), ×2, 33 cm⁻¹, 4.7 km/s, 2.9 ps, 2.6%; branch 2 at q = (1/11, 0, 0), ×2, 20 cm⁻¹, 3.1 km/s, 6.3 ps, 2.4%; branch 2 at q = (1/11, −1/11, 0), ×2, 18 cm⁻¹, 2.6 km/s, 7.8 ps, 2.1%; branch 3 at q = (0, 0, 1/7), ×2, 20 cm⁻¹, 3.0 km/s, 4.3 ps, 1.7%; branch 3 at q = (1/11, −1/11, 1/7), ×2, 34 cm⁻¹, 4.3 km/s, 2.1 ps, 1.4%; branch 3 at q = (0, 1/11, 0), ×2, 26 cm⁻¹, 3.8 km/s, 2.4 ps, 1.4%; branch 3 at q = (1/11, 0, 0), ×2, 33 cm⁻¹, 4.5 km/s, 1.6 ps, 1.4%; branch 3 at q = (1/11, 0, −1/7), ×2, 34 cm⁻¹, 3.5 km/s, 2.5 ps, 1.2%. The modes nearest Γ also stand for the longer waves that the mesh misses, so their shares, and those of the lowest frequencies, depend on the mesh. The four-phonon rates are sampled at random, so the lifetime and share of a mode that is scattered mostly that way can be far off.", "It would be 74% higher without four-phonon scattering, the same with one isotope of each element, and the same by relaxation times, which treat every collision as resisting the flow. Tunnelling between modes gives 72% of it, or 0.75 W/(m K), which is left out of the shares of the heat above. Our own correction for the longest sound waves, which phono3py's mesh samples poorly, gives 3% of the conductivity. In grains of 100 nm, whose walls scatter every phonon, it is 1.03 W/(m K), or 98% as much. That includes 0.75 W/(m K) of tunnelling, which was calculated again with the walls' scattering added to the modes' widths. Of the heat in those grains, tunnelling aside, half is carried below 68 cm⁻¹ and nine tenths below 599, and the lowest three branches carry 51%. Tunnelling isn't calculated again for the mean values without four-phonon scattering and with one isotope of each element, but is held at 0.75 W/(m K).", "By the fitted force constants, the lowest optical mode at Γ is 79 cm⁻¹, with 62% of its kinetic energy on O (38% on O1 and 17% on O2), 26% on F and 12% on S; and the lowest mode of the waves that double the cell, at q = (0, 0, 1/2), is 27 cm⁻¹, moving the atoms mostly along b, with 38% of its kinetic energy on O (15% on O1 and 12% on O3), 37% on Rh and 21% on S. Under 40 cm⁻¹ the fit can be off by tens of cm⁻¹, and can hide a weak instability. A mode can be low because its atoms are heavy, so these shares needn't show which atom is held most loosely.", "At 600 K its phonons are strongly damped. Heat then also shifts their frequencies, which is left out, and can change the value by a third or more. The widths and the four-phonon share may be too high, and the conductivity too low, since the crystal has stiff bonds, with phonons up to 1342 cm⁻¹, and where such bonds swing, as in a molecular ion, this method can overstate four-phonon scattering.", "A separate calculation of its harmonic spectrum, by frozen waves, found no imaginary mode at its own wavevectors.", "The remaining notes are on the crystal's structure and ground state.", "The crystal's relaxation began in space group P-3 with 11 atoms in the primitive cell, and didn't keep that symmetry.", "The magnetic order is undecided, since the lowest states are too close to rank with confidence.", "The ground state leaves out spin–orbit coupling, which is strong on Rh, and can change or remove the moments, and with them the order and any gap."]}, "run_times": {"this_property": ["Drawing of randomly displaced supercells: 2 s on 4 vCPUs (Intel Xeon).", "r²SCAN+rVV10 single point, 74 runs (spin-polarised): from 12 s (88 atoms, 4 k-points) to 2.7 min (110 atoms, 8 k-points) on 16 vCPUs, summing to 75 min.", "PBEsol+U single point, 4 runs (22 atoms, spin-polarised): from 10 s (18 k-points, light settings) to 26 s (36 k-points) on 4 vCPUs (Intel Xeon), summing to 68 s.", "PBEsol+U search for the lowest filling of the orbitals, 2 runs (22 atoms, spin-polarised, light settings): 10 s (8 k-points) and 22 s (12 k-points) on 4 vCPUs (Intel Xeon).", "PBEsol+U relaxation, 3 runs (22 atoms, spin-polarised): from 9 s (32 k-points, 2 steps) to 29 s (36 k-points, 17 steps) on 16 vCPUs, summing to 64 s.", "PBEsol+U single point with band energies, 2 runs (22 atoms, 128 k-points, spin-polarised): 22 s (bands at 39 k-points) and 52 s (bands at 106 k-points) on 16 vCPUs (Intel Xeon).", "PBEsol+U DFPT permittivity and Born charges with their ground state (22 atoms, 48 k-points, further k-points of its own for the field's response, spin-polarised): 40 s on 16 vCPUs (Intel Xeon).", "phono3py and FourPhonon, phonon Boltzmann transport with three-phonon scattering and randomly sampled four-phonon processes, after a fit of force constants to given forces (11 atoms, 847 three-phonon q-points): 7.9 min on 16 vCPUs (AMD EPYC).", "Together these used 23 vCPU-hours."]}}